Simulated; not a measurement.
{"formula": "CaMg2P2", "space_group": "P-3m1", "property": "lattice thermal conductivity", "of": {"temperature_K": 600}, "method": {"name": "the phonons' Boltzmann equation with three-phonon, four-phonon and isotope scattering, and wave-like tunnelling between branches, on forces from r²SCAN", "program": "The DFT code, phono3py 4.13 and FourPhonon 1.3, with our own scripts for the force constants", "known_error": "In our test of r²SCAN near 300 K on 44 crystals that are bonded in three dimensions, it lay typically 13% above single crystals' measured values and 50% above polycrystals', and one in ten was off by a factor of 2."}, "notes": ["The crystal is taken as perfectly ordered, and any mixing of its elements on one kind of site, as in a solid solution, would usually lower the conductivity, and greatly if their masses differ widely.", "The conductivity is a mean over directions, for the perfect lattice as it is at 0 K, whether or not that survives to this temperature.", "The force constants were fitted to the forces in 114 randomly displaced supercells, with Born charges found by perturbation theory with r²SCAN.", "The strongest bonds set the cubic forces' share, which says little of a loosely held atom.", "The carriers' medians are weighted by the heat that each mode carries, and that of the free path needn't be the product of the other two. These medians follow whichever modes still carry the heat, so more scattering can raise them.", "Branches are counted from the lowest at each wavevector.", "The phonons' mesh has 2,601 wavevectors, and a listed mode's share of the heat is that of all its equivalent wavevectors together. The modes nearest Γ also stand for the longer waves that the mesh misses, so their shares, and those of the lowest frequencies, depend on the mesh.", "Tunnelling between branches is in the conductivity, and is left out of the shares of the heat and of the medians.", "The grains' walls are taken to scatter every phonon. The values by axis within one grain have the bulk crystal's tunnelling.", "Wavevectors q are in the reciprocal axes of the conventional cell.", "The remaining notes are on the crystal's structure and ground state.", "The gap in r²SCAN is typically 20 to 30% too narrow, by our tests."], "structure": {"cell": {"a": 4.231, "c": 6.948}, "sites": [["Ca", "1a", 0, 0, 0], ["Mg", "2d", "1/3", "2/3", 0.3651], ["P", "2d", "1/3", "2/3", 0.7463]], "relaxed_in": "r²SCAN", "starting_structure": "a calculated one, made by putting other elements into a structure from the Materials Project or the Crystallography Open Database and relaxing it with the learned potential PET-OMat"}, "values": {"conductivity_W_per_m_K": 4.0, "conductivity_by_axis_W_per_m_K": {"a": 4.1, "b": 4.1, "c": 3.6}, "isotopically_pure_conductivity_W_per_m_K": 4.0, "conductivity_in_100_nm_grains_W_per_m_K": 3.2, "conductivity_by_axis_within_one_100_nm_grain_W_per_m_K": {"a": 3.3, "b": 3.3, "c": 2.8}, "frequency_below_which_heat_is_carried_in_100_nm_grains_cm-1": {"50%": 112, "90%": 212}, "percent_of_heat_by_the_lowest_three_branches_in_100_nm_grains": 72, "lattice_thermal_diffusivity_mm2_per_s": 2.1, "isochoric_heat_capacity_MJ_per_m3_K": 1.87, "heat_carriers": {"median_free_path_nm": 13, "median_speed_km_per_s": 3.9, "median_lifetime_ps": 3.1, "percent_of_heat_capacity_that_carries_half_the_heat": 1.9}, "frequency_below_which_heat_is_carried_cm-1": {"50%": 100, "90%": 205}, "percent_of_heat_by_frequency_cm-1": {"0 to 25": 5, "25 to 50": 16, "50 to 75": 13, "75 to 100": 15, "100 to 125": 18, "125 to 150": 13, "150 to 175": 6, "175 to 200": 3, "200 to 225": 6, "225 to 250": 1, "over 250": 5}, "percent_of_heat_by_branch": {"1": 24, "2": 27, "3": 27, "4": 4, "5": 5, "6": 3, "7 to 15": 11}, "modes_that_carry_the_most_heat": [{"branch": 3, "at": "q = (1/17, 0, 0)", "equivalent_wavevectors": 6, "frequency_cm-1": 39, "speed_km_per_s": 7.3, "lifetime_ps": 19, "percent_of_heat": 4.2}, {"branch": 2, "at": "q = (1/17, 0, 1/9)", "equivalent_wavevectors": 6, "frequency_cm-1": 34, "speed_km_per_s": 4.4, "lifetime_ps": 37, "percent_of_heat": 2.7}, {"branch": 1, "at": "q = (1/17, 0, 0)", "equivalent_wavevectors": 6, "frequency_cm-1": 23, "speed_km_per_s": 4.2, "lifetime_ps": 31, "percent_of_heat": 2.2}, {"branch": 3, "at": "q = (0, 0, 1/9)", "equivalent_wavevectors": 2, "frequency_cm-1": 36, "speed_km_per_s": 6.7, "lifetime_ps": 31, "percent_of_heat": 2.2}, {"branch": 1, "at": "q = (1/17, 0, 1/9)", "equivalent_wavevectors": 6, "frequency_cm-1": 32, "speed_km_per_s": 4.2, "lifetime_ps": 27, "percent_of_heat": 1.8}, {"branch": 3, "at": "q = (0, 1/17, 1/9)", "equivalent_wavevectors": 6, "frequency_cm-1": 55, "speed_km_per_s": 7.1, "lifetime_ps": 8.7, "percent_of_heat": 1.7}, {"branch": 1, "at": "q = (0, 1/17, 1/9)", "equivalent_wavevectors": 6, "frequency_cm-1": 32, "speed_km_per_s": 4.2, "lifetime_ps": 22, "percent_of_heat": 1.5}, {"branch": 2, "at": "q = (1/17, 0, 0)", "equivalent_wavevectors": 6, "frequency_cm-1": 25, "speed_km_per_s": 4.6, "lifetime_ps": 16, "percent_of_heat": 1.4}], "heat_capacity_weighted_anharmonic_linewidth_percent_of_frequency": 2.6, "cubic_forces_at_classical_thermal_displacements_percent_of_harmonic": 25, "four_phonon_percent_of_heat_carrying_phonons_scattering": 11, "tunnelling_percent_of_conductivity": 5}, "ground_state": {"method": "r²SCAN", "program": "dft", "energy_above_hull_meV_per_atom": 0, "magnetic_order": "none"}, "notes_on_the_results": {"notes": ["The conductivity would be 14% higher without four-phonon scattering, and 1% lower in the relaxation-time approximation.", "Our own correction for the longest sound waves, which phono3py's mesh samples poorly, gives 8% of the conductivity.", "Tunnelling isn't calculated again for the mean values without four-phonon scattering, with one isotope of each element and in grains, but is held at 0.18 W/(m K).", "By the fitted force constants, the lowest optical mode at Γ is 167 cm⁻¹, moving the atoms mostly perpendicular to c, with 73% of its kinetic energy on Ca, 15% on Mg and 12% on P; and the lowest mode of the waves that double the cell, at A, is 99 cm⁻¹, moving the atoms mostly perpendicular to c, with 52% of its kinetic energy on P and 48% on Mg.", "A separate calculation of its harmonic spectrum, by frozen waves, found no imaginary mode at its own wavevectors."]}, "run_times": {"this_property": ["Drawing of randomly displaced supercells: 1 s on 4 vCPUs (AMD EPYC).", "r²SCAN single point, 106 runs: from 8 s (20 atoms, 12 k-points) to 23 s (30 atoms, 12 k-points) on 4 vCPUs (AMD EPYC), summing to 27 min.", "r²SCAN single point, 12 runs (30 atoms): from 7 s (16 k-points) to 16 s (36 k-points) on 16 vCPUs, summing to 2.1 min.", "r²SCAN DFPT permittivity and Born charges with their ground state (5 atoms, 196 k-points, further k-points of its own for the field's response): 38 s on 4 vCPUs (AMD EPYC).", "phono3py and FourPhonon, phonon Boltzmann transport with three-phonon scattering and randomly sampled four-phonon processes, after a fit of force constants to given forces (5 atoms, 2,601 three-phonon q-points): 2.8 min on 16 vCPUs (Intel Xeon).", "Together these used 3.2 vCPU-hours."]}}